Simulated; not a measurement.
{"material": "amorphous SiO₂/largely crystalline HfO₂ with an oxide layer of 75% Pa and 25% Ga", "family": "dipole layers between amorphous silica and largely crystalline hafnia", "design": {"dopant": "Pa", "codopant": "Ga", "share": 25}, "added_cations_1e14_per_cm2": {"Ga": 1.81, "Pa": 5.44}, "method": "Learned potentials made this structure. NEP89 quenched the two films, and PET-MAD relaxed them, and then, with every mass set to 25 u, melted the middle of the stack at 5000 K, held it at 3200 K for 4.5 ps, cooled it to 1400 K in 9 ps and then to 100 K, and relaxed it. r²SCAN at 500 eV (PAW, Γ point, dipole correction) then relaxed it for up to 12 steps, towards 0.12 eV/Å. Atoms tagged 0 stayed where the potentials put them, and those tagged 2 moved as one body. The undoped stacks' and crystalline oxides' values were calculated beforehand in the DFT code, with the same PAW files. A threshold shift is the vacuum step of a blank, which is the same stack with a layer of HfO₂, less this stack's.", "check_against_measurements": "This method missed its check: for six elements, differences between mean shifts were 0.32 V off, where 0.25 was allowed and predicting no change gives 0.44. That supports a large change's direction, and not its size. The other quantities are unchecked. No measured shift was compared for Ga. No measured shift was compared for Pa.", "limits": "There is no silicon channel, gate metal or fixed charge, and the layer was put at the interface by hand. The potentials have no explicit long-range electrostatics. PET-MAD's energies favour large dipoles more than r²SCAN's do, so it probably exaggerates differences between layers. The slab's free faces can set its gap. The melt's height is fixed by an assumed volume for each oxide, which the added thickness mostly repeats.", "note": "This is one small glass. Its step scatters from glass to glass by 0.6 to 1.2 V, depending on the layer, so only the mean of many is a prediction. A state's shares are as the DFT code divides it among the atoms, and another division would give other shares.", "zero_of_the_shifts": "The blank only adds HfO₂ to HfO₂, which should shift nothing, yet its vacuum step lies 0.26 ± 0.05 V from that of the stack with no layer, for an unknown cause. So the zero of these shifts is unsure by about that much, and those from the blank were mostly more negative than the measured ones. This layer's mean shift is negative from the blank and positive from the stack with no layer, so the calculation doesn't show which way it moves a threshold.", "threshold_shift_of_all_cells_V": {"mean": -0.136, "standard_error": 0.065, "cells": 128, "mean_from_the_stack_with_no_layer": 0.129}, "r2SCAN": {"vacuum_step_hafnia_less_silica_eV": -2.024, "slab_gap_eV": 2.241, "highest_filled_state_shares": {"Si": 0.03, "O": 0.95, "Hf": 0.0, "Pa": 0.0, "Ga": 0.01}, "lowest_empty_state_shares": {"Si": 0.0, "O": 0.1, "Hf": 0.0, "Pa": 0.89, "Ga": 0.0}, "threshold_shift_V": -0.068, "largest_force_left_eV_per_angstrom": 0.649, "dopants": {"Ga": {"effective_coordination_number": 3.83, "oxygen_bond_angstrom": 1.834, "share_of_its_oxygens_on_Si": 0.62, "share_of_its_oxygens_on_Hf": 0.12}, "Pa": {"effective_coordination_number": 5.13, "oxygen_bond_angstrom": 2.179, "share_of_its_oxygens_on_Si": 0.21, "share_of_its_oxygens_on_Hf": 0.75}}, "Si_O_Si_bridges": 42, "oxygens_on_one_Si": 12, "O_O_bonds": 0}, "structure_from_the_learned_potentials": {"cell_angstrom": [10.5, 10.5, 30.0], "elements": "Si O Si Si Si O O O O Si O O Si O O O O O Si O O Si O O Si Si O Si O Si O O O O Si O O Si O Si O O O Si Si O Si Si Si O Si O O O Si O O O O O O O O Si O O O O O Si O O O Hf Hf Hf Hf Hf Hf O Hf O Hf O O O O O Hf Hf O O O O Hf O O O Hf O O O O O Hf O O O O Hf Hf Hf Hf O O O O O O O O Hf O Hf O O O Hf O O O O Hf O O O O Hf O Hf O O Hf O Pa O Pa O O O Pa O O O O O Ga Pa Pa Ga O Pa O O O O O O O O", "tags": "11110110001110111110001100100110001001000111100100111100011001000011011112122121111121212221122221111212121121221211221111211221112211222222122211111111111111111111111111", "positions_angstrom": [[8.838, 10.04, 11.177], [7.352, 9.972, 11.805], [6.673, 8.519, 12.029], [2.664, 7.892, 9.613], [8.864, 7.868, 6.618], [3.733, 5.03, 15.621], [0.597, 4.674, 12.024], [5.533, 2.681, 6.955], [7.373, 4.471, 6.315], [2.384, 2.802, 9.171], [2.01, 7.51, 11.02], [9.159, 3.679, 10.532], [4.691, 4.469, 11.981], [10.433, 10.126, 8.846], [3.379, 9.372, 9.688], [8.808, 0.856, 10.163], [9.052, 8.596, 10.402], [3.158, 1.595, 9.898], [8.009, 7.553, 9.712], [9.747, 3.645, 5.666], [7.304, 3.575, 8.759], [9.928, 2.061, 6.046], [3.115, 4.127, 12.09], [9.861, 10.133, 12.401], [4.35, 5.27, 9.075], [6.373, 3.944, 7.465], [2.19, 6.244, 13.31], [0.784, 9.171, 7.834], [3.167, 4.187, 8.956], [1.883, 4.694, 12.985], [5.033, 5.481, 13.228], [6.188, 0.344, 5.936], [8.029, 0.079, 7.782], [1.421, 7.861, 8.519], [0.059, 3.345, 11.259], [2.064, 2.247, 7.707], [4.922, 0.519, 8.289], [5.019, 1.484, 12.308], [10.311, 8.581, 6.697], [8.949, 4.845, 6.448], [3.718, 6.763, 9.154], [7.201, 3.437, 16.046], [5.21, 8.61, 12.645], [8.538, 4.515, 9.329], [4.129, 0.319, 9.695], [1.906, 10.106, 7.15], [2.13, 1.106, 6.574], [4.73, 6.014, 14.744], [5.07, 1.144, 6.789], [5.334, 5.141, 7.806], [1.531, 7.562, 12.567], [6.072, 5.752, 15.647], [5.074, 0.527, 10.996], [8.198, 5.965, 9.956], [7.746, 10.481, 6.176], [3.649, 1.097, 5.99], [9.071, 6.394, 5.943], [5.077, 5.066, 10.527], [2.35, 7.427, 18.442], [9.815, 1.931, 7.675], [0.899, 1.515, 5.575], [10.427, 7.361, 12.636], [9.45, 4.824, 8.005], [9.256, 0.728, 8.614], [8.181, 7.773, 8.103], [7.981, 8.925, 5.736], [2.143, 2.558, 16.999], [5.444, 3.039, 12.068], [8.751, 1.072, 5.459], [9.199, 7.453, 13.684], [6.61, 7.859, 10.507], [1.05, 3.02, 10.021], [9.094, 1.468, 20.852], [7.118, 9.059, 24.112], [3.565, 5.065, 20.236], [8.868, 6.475, 23.013], [5.365, 1.223, 23.011], [2.29, 1.907, 19.061], [5.365, 6.473, 23.014], [8.291, 7.428, 16.845], [5.212, 4.154, 16.972], [3.337, 3.151, 20.162], [6.791, 1.97, 19.461], [0.815, 3.58, 19.332], [1.864, 10.354, 24.482], [6.863, 5.181, 18.097], [0.12, 5.066, 22.534], [8.833, 9.193, 20.965], [0.117, 9.062, 24.113], [1.865, 6.473, 23.018], [0.113, 10.316, 22.529], [10.17, 3.914, 16.433], [4.182, 7.515, 14.99], [3.614, 10.311, 22.527], [0.116, 3.81, 24.115], [7.117, 2.336, 22.723], [1.864, 2.66, 24.538], [3.737, 4.957, 18.194], [6.851, 9.467, 20.643], [8.688, 1.504, 14.855], [1.851, 0.914, 20.863], [8.867, 7.911, 24.54], [10.484, 6.135, 17.899], [5.365, 10.352, 24.483], [6.641, 1.578, 15.192], [0.117, 7.592, 22.723], [7.166, 7.85, 19.338], [1.441, 9.469, 16.668], [8.864, 10.352, 24.488], [3.28, 9.706, 20.558], [8.867, 1.224, 23.012], [3.616, 9.06, 24.111], [10.406, 10.148, 20.326], [1.866, 7.913, 24.541], [5.693, 0.991, 20.855], [10.237, 8.682, 18.795], [7.118, 10.31, 22.527], [3.615, 7.586, 22.726], [4.97, 8.764, 20.671], [7.198, 0.002, 18.961], [1.508, 8.791, 20.632], [10.317, 8.237, 16.69], [0.116, 2.344, 22.72], [7.204, 9.086, 17.485], [4.758, 2.549, 15.592], [7.117, 7.586, 22.724], [8.863, 5.102, 24.484], [7.147, 5.949, 19.908], [9.154, 5.922, 20.498], [7.542, 3.752, 20.274], [5.366, 2.66, 24.537], [3.612, 5.059, 22.531], [0.661, 7.092, 19.57], [5.33, 5.941, 20.774], [7.114, 5.06, 22.529], [3.615, 2.337, 22.724], [5.364, 5.101, 24.487], [3.615, 3.808, 24.114], [8.868, 2.661, 24.54], [1.863, 1.225, 23.009], [0.434, 0.95, 18.67], [5.366, 7.911, 24.538], [7.116, 3.808, 24.112], [1.866, 5.103, 24.494], [8.236, 5.315, 16.293], [1.315, 6.819, 15.898], [9.617, 3.563, 20.334], [5.229, 8.459, 17.49], [6.53, 0.024, 16.284], [2.168, 8.861, 13.272], [1.585, 4.987, 16.598], [5.48, 2.652, 18.257], [9.004, 5.987, 14.48], [6.007, 0.975, 13.465], [3.702, 10.223, 15.242], [3.281, 0.083, 18.731], [3.89, 8.951, 13.81], [2.804, 1.761, 14.948], [9.883, 1.543, 16.83], [9.971, 0.998, 13.56], [0.756, 1.082, 14.967], [3.307, 8.783, 17.024], [1.914, 6.051, 20.833], [10.475, 2.262, 12.4], [7.749, 7.695, 12.976], [9.13, 10.074, 16.953], [3.51, 1.442, 12.985], [1.773, 3.834, 14.389], [9.65, 8.487, 14.832], [8.639, 2.4, 18.344]]}, "structure_after_r2SCAN": {"cell_angstrom": [10.5, 10.5, 30.0], "elements": "Si O Si Si Si O O O O Si O O Si O O O O O Si O O Si O O Si Si O Si O Si O O O O Si O O Si O Si O O O Si Si O Si Si Si O Si O O O Si O O O O O O O O Si O O O O O Si O O O Hf Hf Hf Hf Hf Hf O Hf O Hf O O O O O Hf Hf O O O O Hf O O O Hf O O O O O Hf O O O O Hf Hf Hf Hf O O O O O O O O Hf O Hf O O O Hf O O O O Hf O O O O Hf O Hf O O Hf O Pa O Pa O O O Pa O O O O O Ga Pa Pa Ga O Pa O O O O O O O O", "tags": "11110110001110111110001100100110001001000111100100111100011001000011011112122121111121212221122221111212121121221211221111211221112211222222122211111111111111111111111111", "positions_angstrom": [[8.931, 9.979, 11.123], [7.483, 9.905, 11.841], [6.69, 8.502, 11.93], [2.662, 7.881, 9.609], [8.864, 7.868, 6.618], [3.911, 4.879, 15.684], [0.647, 4.548, 12.115], [5.533, 2.681, 6.955], [7.373, 4.471, 6.315], [2.384, 2.802, 9.171], [2.056, 7.391, 11.013], [9.188, 3.691, 10.521], [4.773, 4.402, 11.922], [10.433, 10.126, 8.846], [3.348, 9.374, 9.718], [8.815, 0.832, 10.168], [9.093, 8.531, 10.369], [3.203, 1.608, 9.903], [8.014, 7.533, 9.682], [9.747, 3.645, 5.666], [7.304, 3.575, 8.759], [9.928, 2.061, 6.046], [3.195, 4.083, 12.046], [10.06, 10.033, 12.249], [4.35, 5.27, 9.075], [6.373, 3.944, 7.465], [2.193, 6.134, 13.362], [0.784, 9.171, 7.834], [3.167, 4.187, 8.956], [1.98, 4.57, 13.0], [5.136, 5.341, 13.216], [6.188, 0.344, 5.936], [8.029, 0.079, 7.782], [1.421, 7.861, 8.519], [0.046, 3.294, 11.276], [2.064, 2.247, 7.707], [4.922, 0.519, 8.289], [5.174, 1.426, 12.232], [10.311, 8.581, 6.697], [8.949, 4.845, 6.448], [3.718, 6.763, 9.154], [7.428, 3.192, 15.807], [5.228, 8.601, 12.538], [8.537, 4.514, 9.323], [4.137, 0.304, 9.684], [1.906, 10.106, 7.15], [2.13, 1.106, 6.574], [4.909, 5.807, 14.754], [5.07, 1.144, 6.789], [5.334, 5.141, 7.806], [1.53, 7.41, 12.531], [6.281, 5.526, 15.601], [5.168, 0.475, 10.93], [8.175, 5.952, 9.96], [7.746, 10.481, 6.176], [3.649, 1.097, 5.99], [9.071, 6.394, 5.943], [5.119, 5.065, 10.502], [2.503, 6.628, 17.805], [9.815, 1.931, 7.675], [0.899, 1.515, 5.575], [10.43, 7.195, 12.51], [9.45, 4.824, 8.005], [9.256, 0.728, 8.614], [8.181, 7.773, 8.103], [7.981, 8.925, 5.736], [2.3, 2.243, 16.966], [5.538, 2.983, 11.959], [8.751, 1.072, 5.459], [9.142, 7.26, 13.484], [6.602, 7.921, 10.398], [1.076, 2.966, 10.077], [9.444, 1.074, 20.734], [7.51, 8.475, 24.002], [3.99, 4.446, 20.25], [9.26, 5.891, 22.903], [5.758, 0.639, 22.901], [2.649, 1.434, 18.988], [5.758, 5.888, 22.904], [8.639, 7.04, 16.779], [5.531, 3.876, 16.911], [3.876, 2.528, 20.046], [7.143, 1.528, 19.361], [1.28, 2.888, 19.621], [2.257, 9.77, 24.372], [7.251, 4.805, 17.926], [0.513, 4.482, 22.424], [9.244, 8.81, 20.722], [0.51, 8.478, 24.003], [2.258, 5.889, 22.908], [0.506, 9.732, 22.419], [10.364, 3.476, 16.256], [4.334, 7.333, 14.912], [4.007, 9.727, 22.417], [0.509, 3.225, 24.005], [7.51, 1.752, 22.613], [2.257, 2.076, 24.428], [4.159, 4.467, 18.236], [7.257, 8.978, 20.492], [8.88, 1.115, 14.887], [2.262, 0.384, 20.749], [9.26, 7.326, 24.43], [10.962, 4.934, 18.442], [5.758, 9.768, 24.373], [6.842, 1.264, 15.169], [0.51, 7.008, 22.613], [7.512, 7.396, 19.188], [1.799, 8.96, 16.393], [9.257, 9.768, 24.377], [3.825, 9.324, 20.435], [9.26, 0.64, 22.902], [4.01, 8.475, 24.001], [10.876, 9.647, 20.125], [2.259, 7.329, 24.431], [5.987, 0.416, 20.729], [10.668, 8.105, 18.591], [7.511, 9.725, 22.417], [4.008, 7.001, 22.615], [5.375, 8.211, 20.541], [7.468, -0.44, 18.807], [2.086, 8.314, 20.311], [10.452, 8.078, 16.412], [0.509, 1.76, 22.61], [7.467, 8.711, 17.318], [4.944, 2.307, 15.568], [7.51, 7.002, 22.614], [9.256, 4.518, 24.374], [7.491, 5.504, 19.783], [9.35, 5.462, 20.664], [7.915, 3.313, 20.096], [5.759, 2.076, 24.427], [4.005, 4.475, 22.421], [1.234, 6.582, 19.335], [5.722, 5.403, 20.689], [7.507, 4.476, 22.419], [4.008, 1.752, 22.614], [5.757, 4.517, 24.377], [4.008, 3.224, 24.004], [9.261, 2.076, 24.43], [2.256, 0.641, 22.899], [0.806, 0.437, 18.513], [5.759, 7.327, 24.428], [7.509, 3.224, 24.002], [2.259, 4.519, 24.384], [8.544, 4.97, 16.055], [0.556, 6.116, 15.868], [9.986, 3.186, 20.342], [5.494, 8.016, 17.419], [6.711, -0.428, 16.099], [2.166, 8.693, 13.279], [1.73, 4.63, 16.658], [5.983, 2.22, 18.03], [8.861, 5.764, 14.174], [6.182, 0.965, 13.398], [3.902, 10.034, 15.123], [3.679, -0.363, 18.544], [3.915, 8.765, 13.696], [3.037, 1.573, 14.875], [10.209, 1.227, 16.745], [10.125, 0.803, 13.5], [1.003, 0.848, 14.836], [3.668, 8.514, 16.886], [2.391, 5.585, 20.712], [10.309, 2.225, 12.415], [7.697, 7.561, 12.815], [9.362, 9.733, 16.9], [3.667, 1.356, 12.919], [2.014, 3.631, 14.365], [9.587, 8.296, 14.641], [8.958, 1.93, 18.214]]}, "run_times": ["melt and quench of 2 cells with the learned potential PET-MAD, 64 runs (170 atoms): 2,707 to 6,638 s each on 4 vCPUs (AMD EPYC, Intel Xeon).", "r²SCAN relaxation, 128 runs (170 atoms): 291 to 1,567 s each on 16 vCPUs (AMD EPYC, Intel Xeon).", "HSE06 single point, 4 runs (170 atoms): 476 to 1,054 s each on 16 vCPUs (AMD EPYC, Intel Xeon)."]}